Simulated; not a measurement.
{"formula": "Pt4CuZn3", "space_group": "I4/mmm", "property": "relaxed structure and formation energy", "method": {"name": "r²SCAN", "program": "our DFT code", "known_error": "On alloys and other crystals with few anions or none in our tests, it missed measured formation enthalpies by 0.05 eV per atom and volumes by 1.5% on average. Its competing phases and elements may have used any of our builds. Put on one zero, their energies agreed within 0.13 meV per atom in nine of ten, but about one magnetic run in fifty ended in another state."}, "notes": ["A learned potential took the relaxation's first steps, and DFT finished it. No distortion of lower symmetry was looked for, except any that an order of spins or orbitals brings, so the crystal may be unstable against one.", "The values with spin–orbit coupling rest on a further run, with no atom moved. All the others leave it out. In our tests on six compounds, our DFT code and VASP differed by 0.01 eV per atom on average in the coupling's effect on the formation energy.", "The hull is built from a list of measured and predicted phases of these elements, in the same method. Most of those were relaxed by a learned potential and then loosely by DFT, which in a few left the potential's cell as it was.", "In our tests the cohesive energies of 22 transition metals missed by 0.4 eV per atom on average, and a compound carries its elements' errors in proportion.", "The states at the Fermi level are averaged over about 0.1 eV.", "A label such as Zn1 counts that element's sites, in the structure's order.", "The formation energy is relative to fcc Pt, fcc Cu and hcp Zn.", "Our list of phases has no other structure of this formula, so none was compared."], "values": {"formation_energy_eV_per_atom": -0.532, "energy_above_hull_meV_per_atom": 0, "cohesive_energy_eV_per_atom": 4.41, "band_gap_eV": 0.0, "states_at_fermi_level_per_eV_per_atom": 0.26, "unenhanced_sommerfeld_coefficient_mJ_per_K2_per_mol_of_atoms": 0.62, "density_g_per_cm3": 15.46, "volume_Å3_per_atom": 13.96, "magnetic_order": "none", "formation_energy_with_spin_orbit_eV_per_atom": -0.502, "band_gap_with_spin_orbit_eV": 0.0, "states_at_fermi_level_with_spin_orbit_per_eV_per_atom": 0.27, "dimensions_of_bonding": 3, "is_polar": false, "nearest_neighbours_Å": {"Pt–Cu": 2.65, "Pt–Zn": 2.65}, "neighbours": {"Pt": "6 Zn (4 at 2.65 and 2 at 2.66 Å), 2 Cu at 2.65 Å and 4 Pt at 2.84 Å [cuboctahedron]", "Cu": "8 Pt at 2.65 Å and 4 Zn at 2.84 Å [cuboctahedron]", "Zn1": "8 Pt at 2.65 Å and 4 Cu at 2.84 Å [cuboctahedron]", "Zn2": "8 Pt (4 at 2.65 and 4 at 2.66 Å) and 4 Zn at 2.84 Å [cuboctahedron]"}, "lowest_mixture_of_other_formulas": [{"formula": "Pt6CuZn5", "space_group": "Immm", "share_of_atoms": 0.75, "formation_energy_eV_per_atom": -0.568, "structure_is_from": "Alexandria"}, {"formula": "Pt2CuZn", "space_group": "Fm-3m", "share_of_atoms": 0.25, "formation_energy_eV_per_atom": -0.415, "structure_is_from": "the Materials Project"}], "energy_above_that_mixture_meV_per_atom": -2}, "structure": {"cell": {"a": 4.016, "c": 13.849}, "sites": [["Pt", "8g", 0, 0.5, 0.1249], ["Cu", "2a", 0, 0, 0], ["Zn", "2b", 0, 0, 0.5], ["Zn", "4e", 0, 0, 0.2494]], "relaxed_in": "r²SCAN", "before_relaxation": {"source": "a calculated one from the Alexandria database", "space_group": "I4/mmm", "cell": {"a": 4.074, "c": 13.939}, "sites": [["Pt", "8g", 0, 0.5, 0.1248], ["Cu", "2a", 0, 0, 0], ["Zn", "2b", 0, 0, 0.5], ["Zn", "4e", 0, 0, 0.2494]]}}, "notes_on_the_results": {"notes": ["The relaxed crystal is itself among the listed phases, one from Alexandria.", "No lower state came from starting with parallel spins."]}, "run_times": {"relaxation_and_ground_state": ["The learned potential PET-MAD, first guess at the structure, which DFT may not use (8 atoms): 16 s on 4 vCPUs (AMD EPYC).", "Our DFT code, r²SCAN single point, 5 runs (8 atoms): from 14 s (288 k-points, light settings) to 30 s (800 k-points) on 4 vCPUs (Intel Xeon), summing to 1.7 min.", "Our DFT code, r²SCAN relaxation (8 atoms, 400 k-points, 5 steps): 30 s on 4 vCPUs (Intel Xeon).", "Our DFT code, r²SCAN relaxation (8 atoms, 800 k-points, 5 steps): 8 s on 16 vCPUs (AMD EPYC).", "Our DFT code, r²SCAN single point with band energies (8 atoms, 400 k-points, bands at 184 k-points): 36 s on 4 vCPUs (Intel Xeon).", "Our DFT code, r²SCAN single point with density of states (8 atoms, 147 k-points, 1,176-point k-mesh for the density of states): 22 s on 4 vCPUs (Intel Xeon).", "Our DFT code, r²SCAN+SOC single point with density of states (8 atoms, 147 k-points, 1,176-point k-mesh for the density of states): 12 s on 16 vCPUs (AMD EPYC).", "Together these used 19 vCPU-minutes."]}}